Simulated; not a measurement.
{"formula": "CaSc2Ni2", "space_group": "P4/mbm", "property": "Bader charges", "method": {"name": "r²SCAN, with Bader's analysis of the density", "program": "our DFT code", "known_error": "In our tests on over 100 crystals, our DFT code's and VASP's mean charges of an element differed by 0.01 e in the median, and by about 0.3 e at most, in perchlorates, where our DFT code's match a calculation with all the electrons."}, "notes": ["A Bader charge is not an oxidation state: in a salt it's usually smaller, and in an alloy it also counts how the atoms share the space.", "Our own script averages the atoms' charges, and gives any maximum of the density on a bond between two like atoms of a non-metal or metalloid to those atoms.", "Electrons between the atoms, as in an electride, count as an atom's unless the density has a maximum there."], "structure": {"cell": {"a": 7.596, "c": 3.345}, "sites": [["Ca", "2a", 0, 0, 0], ["Sc", "4h", 0.1449, 0.6449, 0.5], ["Ni", "4g", 0.3688, 0.8688, 0]], "relaxed_in": "r²SCAN", "starting_structure": "a calculated one from the Alexandria database"}, "values": {"mean_charges_e": {"Ca": 1.11, "Sc": 1.35, "Ni": -1.91}, "mean_basin_volumes_Å3": {"Ca": 15.4, "Sc": 13.3, "Ni": 27.3}}, "ground_state": {"method": "r²SCAN", "program": "our DFT code", "energy_above_hull_meV_per_atom": 191, "magnetic_order": "none"}, "run_times": {"this_property": ["Our DFT code, r²SCAN single point with Bader charges (10 atoms, 450 k-points): 35 s on 4 vCPUs (Intel Xeon)."]}}